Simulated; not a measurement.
{"formula": "Ti2CS", "space_group": "P6_3/mmc", "property": "sound speeds, the Debye temperature, and rough estimates of the thermal conductivity", "method": {"name": "Christoffel's equation for sound, starting from the crystal as relaxed in LDA", "program": "dft", "run_in": "LDA", "by_quantity": ["Debye temperature, longitudinal speed of sound, transverse speed of sound: LDA, from the elastic constants"], "in_general": "The elastic constants, from strained cells in the ground state's own method, give the speeds and the Debye temperature. Cahill's model gives the conductivity of a glass, and Slack's formula a rough one for the crystal, with no scattering calculated and the anharmonicity guessed from Poisson's ratio. In our test on 51 measured crystals, with r²SCAN's elastic constants, Slack's was typically off by a factor of 2.6, either way. The ground state's own program gives the stresses. Our own scripts fit the elastic constants to them, and apply the published formulas."}, "values": {"longitudinal_sound_speed_of_a_polycrystal_in_km/s": 9.17, "shear_sound_speed_of_a_polycrystal_in_km/s": 5.58, "Debye_mean_of_the_sound_speeds_in_km/s": 6.14, "highest_sound_speed_in_any_direction_in_km/s": 9.57, "lowest_sound_speed_in_any_direction_in_km/s": 5.17, "acoustic_impedance_of_a_polycrystal_in_MRayl": 45.1, "Debye_temperature_from_the_elastic_constants_in_K": 803, "least_lattice_thermal_conductivity_at_300_K_by_Cahill's_model_in_W/(m_K)": 1.52, "lattice_thermal_conductivity_at_300_K_by_Slack's_formula_in_W/(m_K)": null}, "structure": {"cell": {"a": 3.141, "c": 11.054}, "sites": [["Ti", "4f", "1/3", "2/3", 0.6], ["C", "2a", 0, 0, 0], ["S", "2c", "1/3", "2/3", 0.25]], "relaxed_in": "LDA", "starting_structure": "a measured one from the Crystallography Open Database"}, "notes_on_the_results": {"notes": ["Sound, from the elastic constants by the DFT code's LDA: in a polycrystal 9.17 km/s lengthwise and 5.58 in shear, from a bulk modulus of 209 GPa, a shear modulus of 153 GPa and a density of 4.92 g/cm³. Its acoustic impedance is 45.1 MRayl.", "The three waves' speeds in km/s are 8.75, 6.25 and 5.17 along a; 9.04, 6.25 and 6.25 along c. Over all directions they range from 5.17 to 9.57.", "Debye temperature: 803 K, from a mean speed of 6.14 km/s, which is over the single crystal's directions and weights the slowest waves most.", "Cahill's model gives 1.52 W/(m K) at 300 K for the conductivity that its lattice would have as a glass, which is roughly the least that it could have.", "In LDA it is a metal, whose electrons carry and scatter heat, so Slack's estimate is left out."]}, "run_times": {"this_calculation": ["LDA relaxation in a fixed cell for the elastic constants, 4 runs (8 atoms, 2,904 k-points): from 5 s (3 steps) to 29 s (4 steps) on 16 vCPUs (AMD EPYC), summing to 67 s."]}}